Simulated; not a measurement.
{"property": "migration barrier of a dopant or an impurity", "host": "BN", "host_structure": "zinc-blende", "guest": "Cr", "defect": "interstitial Cr", "charge": 2, "unpaired_electrons": 2, "choice_of_charge": "A rough first look in r²SCAN tried the charges +3, +2, +1 and 0. This one was taken as the lowest of those over part of the gap. It needn't be the stable one at a given Fermi level.", "definition": "The highest point of the lowest path that was found on which the guest can travel without end in at least one direction, counted from the defect's lowest form (a form is a relaxed local minimum), at a fixed charge and spin. As for diffusion in equilibrium, the path needn't pass through that form, though a guest that starts there has to get out of it first. The guest may take a host atom's site while that atom stays beside it (within 3.3 Å for the lowest form, unless the path has a lower one, and about 4.7 Å on the way, or 0.3 Å more in the larger cell). It leaves out the energy to form the defect, and any trapping at others.", "method": "Plane-wave PAW DFT in our DFT code, on the host's r²SCAN lattice, with the supercell fixed and all atoms free. Forms were relaxed from many starts and joined by climbing-image elastic bands, in r²SCAN at 420 eV, in 128 sites with one mean-value k-point. The search then went on from its low forms and hops in 432 sites with the Γ point. In all it took 75 relaxations and 79 bands in r²SCAN. r²SCAN's barrier is from single points on the deciding structures, at 520 eV with one mean-value k-point. HSE06's adds to each of those the change from r²SCAN to HSE06 in the 128-site cell, where both relaxed the forms and the bands. HSE06 had no search of its own. The number of unpaired electrons was held, and a path on which it changes could be lower. A charged cell has a uniform background, and no correction, which would nearly cancel in a barrier. There is no zero-point, thermal, spin–orbit or added dispersion term.", "known_errors": "Against measured barriers of interstitials, r²SCAN missed 13 in covalent semiconductors, mostly silicon, by 0.11 eV on average (at worst 0.75 too low); 5 of H, Li and He in TiO₂, SnO₂ and In₂O₃ by 0.42 eV on average (at worst 1.15 too low); and 10 loosely measured ones, most in nitrides, by 0.43 eV on average (at worst 1.15 too low). HSE06 did about as well. None was of a halogen or in HfO₂, ZrO₂ or Al₂O₃, and a measured barrier can include trapping or be along a harder direction. The search can miss a lower form or path. A second one, with other random starts and twice the effort, moved 3 of 97 barriers by over 0.1 eV. VASP, on the same structures, came within 0.02 eV of 18 r²SCAN barriers of closed-shell defects in hosts with a gap, on average, and 0.11 at worst.", "migration_barrier_eV": {"r2SCAN": 2.3, "HSE06": 2.33}, "r2SCAN_barrier_is_for_travel": "in all three dimensions", "directions": {"about": "These are r²SCAN's as relaxed, and those by extent count from form A. Directions and planes are in the conventional cell, and stand for their equivalents, which together may span more dimensions than one path does. All but the lowest had a lighter search, and so are upper bounds.", "r2SCAN_barriers_by_extent_of_travel_eV": {"in all three dimensions": 2.3}}, "path": {"about": "Structures and energies here are r²SCAN's as relaxed, before the final single points, and energies count from form A. A letter stands for all of a form's copies by symmetry, and a hop may be taken either way. Up to five of the lowest forms are listed, with those on the path. Other atoms than those named may lie well off their sites.", "forms": {"A": {"r2SCAN_energy_eV": 0.0, "is": "Cr between the sites. Nearest to the guest are 4 B at 1.85 to 1.91 Å and 6 N at 1.88 to 1.98 Å."}, "B": {"r2SCAN_energy_eV": 1.02, "is": "Cr on a site of B, with a displaced B atom 2.1 Å from it. Nearest to the guest are 4 N at 1.80 to 1.89 Å and 1 B at 2.06 Å."}, "C": {"r2SCAN_energy_eV": 1.82, "is": "Cr on a site of B, with a displaced B atom 1.9 Å from it. Nearest to the guest are 4 N at 1.78 to 1.92 Å and 1 B at 1.88 Å."}, "D": {"r2SCAN_energy_eV": 1.91, "is": "Cr between the sites. Nearest to the guest are 1 N at 1.60 Å, 2 B at 1.81 Å and 2 N at 1.93 Å."}, "E": {"r2SCAN_energy_eV": 1.95, "is": "Cr 0.4 Å from a site of B, with a displaced B atom 1.8 Å from it. Nearest to the guest are 4 N at 1.72 to 1.96 Å and 1 B at 1.79 Å."}, "F": {"r2SCAN_energy_eV": 2.2, "is": "Cr between the sites. Nearest to the guest are 4 N at 1.73 to 1.91 Å, 1 B at 1.81 Å and 4 B at 2.02 to 2.13 Å."}}, "hops": [{"hop": 1, "between": ["D", "A"], "largest_moves": "Cr by 0.9 Å", "r2SCAN_energies_along_it_eV": [1.91, 2.03, 0.32, 0.13, 0.0]}, {"hop": 2, "between": ["D", "F"], "largest_moves": "Cr by 0.6 Å and B by 0.5 Å", "r2SCAN_energies_along_it_eV": [1.91, 2.03, 2.2, 2.3, 2.2], "is_the_highest": true, "its_moments_or_occupations_change_on_the_way": true}, {"hop": 3, "between": ["A", "A"], "largest_moves": "B by 0.5 Å", "r2SCAN_energies_along_it_eV": [0.0, 0.06, 0.1, 0.06, 0.0]}], "a_sequence_of_hops_that_repeats": [1, 2, 2, 1, 3], "at_the_highest_saddle": "Nearest to the guest are 4 N at 1.66 to 1.96 Å and 3 B at 1.79 to 2.08 Å.", "in_HSE06": "Its value is from another path than this one, which comes close in r²SCAN."}, "r2SCAN_as_relaxed_by_sites_in_the_supercell_eV": {"128": 2.31, "432": 2.3, "128, for the larger cell's form and saddle": 2.31}, "structures": {"about": "The cells are the host's r²SCAN ones. The atoms are those within 4.5 Å of the guest, in Å from it, as r²SCAN relaxed them. The saddle needn't lie beside the lowest form.", "space_group": "F-43m (216)", "conventional_cell_ang": [[3.61, 0.0, 0.0], [0.0, 3.61, 0.0], [0.0, 0.0, 3.61]], "supercell_ang": [[0.0, 10.829, 10.829], [10.829, 0.0, 10.829], [10.829, 10.829, 0.0]], "lowest_form": ["Cr 0.00 0.00 0.00", "B 1.25 -0.67 1.19", "B -0.67 1.25 1.19", "N -1.87 -0.09 -0.13", "N -0.09 -1.87 -0.13", "B -1.17 -1.17 -0.92", "B 1.12 1.12 -1.06", "N 0.18 0.18 -1.89", "N 0.16 0.16 1.95", "N 1.98 0.12 0.03", "N 0.12 1.98 0.03", "B -0.86 -2.68 0.92", "B -2.68 -0.86 0.92", "B 0.96 -2.66 -0.94", "B -2.66 0.96 -0.94", "B -0.83 -0.83 2.77", "B 1.01 -0.81 -2.73", "B -0.81 1.01 -2.73", "N -1.72 -1.72 1.81", "B 2.83 -0.83 -0.91", "B -0.83 2.83 -0.91", "N 1.88 -1.71 -1.80", "N -1.71 1.88 -1.80", "N 1.93 -1.73 1.85", "N -1.73 1.93 1.85", "B 2.86 1.05 0.94", "B 1.05 2.87 0.94", "B 1.07 1.07 2.82", "N -1.83 -1.83 -1.93", "N 1.93 1.93 1.84", "N 1.96 1.96 -1.84", "B 0.98 -2.63 2.73", "B -2.63 0.98 2.73", "B -0.83 -2.68 -2.76", "B -2.68 -0.82 -2.76", "B -2.71 -2.71 -0.91", "B 2.81 -2.63 0.89", "B -2.63 2.81 0.89", "N 0.08 -3.52 1.81", "N -3.52 0.08 1.81", "N 1.88 -3.51 0.00", "N -1.76 -3.57 0.00", "N -3.57 -1.76 0.00", "N -3.51 1.88 0.00", "N 0.08 -1.72 -3.61", "N -1.72 0.08 -3.61", "N 0.07 -3.55 -1.84", "N -3.55 0.07 -1.84", "N 0.09 -1.71 3.62", "N -1.71 0.09 3.62", "B 2.85 -0.79 2.77", "B -0.79 2.86 2.77", "B 2.84 0.99 -2.74", "B 0.99 2.84 -2.74", "N 3.70 -1.71 0.01", "N -1.71 3.71 0.01", "N 1.91 0.10 -3.63", "N 0.09 1.92 -3.63", "B 2.84 2.84 -0.90", "N 3.70 0.09 -1.80", "N 0.09 3.71 -1.80", "N 1.93 0.11 3.65", "N 0.11 1.93 3.65", "N 3.72 0.11 1.83", "N 0.11 3.72 1.83", "N 3.72 1.92 0.01", "N 1.92 3.72 0.01"], "highest_saddle": ["Cr 0.00 0.00 0.00", "N 0.40 1.38 0.83", "B 1.75 0.01 -0.36", "N 0.39 -1.09 -1.38", "N -1.50 -0.85 0.76", "N -1.34 0.91 -1.10", "B -0.66 0.00 1.85", "B -0.41 -2.00 -0.40", "B -0.45 2.08 -0.17", "B -0.47 -0.02 -2.18", "B -2.36 0.05 -0.21", "N 2.30 -0.87 0.65", "N 0.42 -0.84 2.47", "B 1.33 -1.77 1.55", "N 0.44 -2.69 0.63", "N 2.35 0.98 -1.21", "B 1.40 2.00 1.66", "N 0.45 2.80 -1.15", "B 1.35 1.87 -2.06", "N -1.43 1.00 2.55", "N 0.45 0.93 -2.95", "B 1.40 -1.85 -2.15", "N -1.42 2.84 0.69", "N -1.41 -2.72 -1.17", "B -2.33 -1.81 1.61", "B -2.31 1.89 1.58", "N -3.20 0.97 0.68", "N -1.40 -0.87 -2.99", "N 2.25 0.98 2.48", "N -3.18 -0.86 -1.14", "B 3.18 0.08 1.59", "B -2.29 -1.77 -2.07", "B -2.27 1.88 -2.06", "B 1.35 0.08 3.39", "N 2.28 2.81 0.67", "B 3.20 -1.80 -0.28", "N 2.27 -2.69 -1.17", "B 3.20 1.90 -0.23", "N 0.44 2.84 2.54", "B 3.22 0.04 -2.11", "N 2.28 -0.87 -2.98", "B 1.37 -3.60 -0.27", "B -0.49 -1.78 3.40", "N -1.38 -2.67 2.47", "B -0.48 -3.59 1.57", "B -0.47 1.90 3.42", "B 1.36 3.70 -0.23", "N 0.45 -2.72 -3.01", "B -0.47 3.72 1.60", "B 1.36 0.04 -3.88", "N -3.20 -0.86 2.49", "B -2.33 0.05 3.43", "B -0.46 -3.61 -2.10", "N -3.19 -2.68 0.67", "N 4.06 0.97 0.66", "N 2.23 -2.64 2.45", "B -0.46 3.69 -2.06", "N -1.36 2.75 -2.94", "B -2.30 -3.60 -0.24", "B -0.46 -1.78 -3.89", "B -0.46 1.86 -3.86", "N 4.07 -0.86 -1.16", "N -3.16 2.76 -1.14", "B -2.30 3.71 -0.24", "B -4.10 0.05 1.58", "N 0.43 0.97 4.28", "N -3.16 0.95 -2.94", "B -4.09 -1.77 -0.23", "B -2.28 0.05 -3.88"]}, "warnings_in_any_run_including_those_set_aside": {"cutoff_below_recommended": "The cutoff of 420 eV is below the recommended 500 eV.", "changed_orbitals": "An atom's p, d or f electrons moved to other orbitals or atoms between two SCF runs.", "changed_spin": "The magnetic moment of an atom or the cell changed by 0.6 Bohr magnetons between two SCF runs.", "neb_electronic_states": "The barrier may be based on energies from two different electronic states.", "neb_end_point": "The last end point has a residual force of 0.24 eV/Å, so the barrier from this end point is underestimated.", "barrier_in_doubt": "The path is highest at an end point, so it has no barrier, to the accuracy of force_tolerance."}, "run_times": ["a first look at one charge, with several r²SCAN relaxations side by side, in our DFT code (129 atoms): 368 s on 16 vCPUs (AMD EPYC).", "a stretch of the search, which is many r²SCAN relaxations and elastic bands, in our DFT code, 6 runs (129 to 433 atoms): 1,956 to 7,215 s each on 16 vCPUs (AMD EPYC).", "r²SCAN single point, in our DFT code, 4 runs (129 atoms): 10 to 17 s each on 16 vCPUs (AMD EPYC).", "r²SCAN single point, at the higher cutoff and on the finer mesh, in our DFT code, 4 runs (433 atoms): 158 to 173 s each on 16 vCPUs (AMD EPYC).", "relaxations in r²SCAN and then in HSE06, in our DFT code (129 atoms): 175 s on 16 vCPUs (AMD EPYC).", "elastic bands in r²SCAN and then in HSE06, with their ends' relaxations, in our DFT code, 3 runs (129 atoms): 1,158 to 1,780 s each on 16 vCPUs (AMD EPYC).", "HSE06 single point, in our DFT code (129 atoms): 91 s on 16 vCPUs (AMD EPYC)."]}